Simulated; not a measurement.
{"formula": "C21H16N2O", "space_group": "Cc", "property": "electric field gradients and quadrupole couplings", "method": {"name": "r²SCAN+rVV10", "program": "dft", "known_error": "In our tests on 74 crystals, 83 quadrupole couplings of various elements lay typically 10% from the measured ones, and within 25% four times in five, though small ones can be far off."}, "notes": ["The gradients are for atoms at rest. Vzz is the tensor's principal value of largest size. A coupling is the size of eQVzz/h, for the isotope's tabulated quadrupole moment Q (Stone, IAEA, INDC(NDS)-0833, 2021). A site's number counts its element's sites in the structure's order.", "Our tests had no ²H, and no ¹⁴N in a molecule. Where water or a CH₃, NH₃ or NH₄ group turns, a measured coupling is an average, and can be far smaller."], "caution": "Some of these results are doubtful; see the notes after them.", "structure": {"cell": {"a": 32.643, "b": 4.624, "c": 9.741, "beta": 100.5}, "sites": [["C", "4a", 0, 0.0022, 0], ["C", "4a", 0.0148, 0.4385, 0.2032], ["C", "4a", 0.0397, 0.0948, 0.05], ["C", "4a", 0.0472, 0.3147, 0.1528], ["C", "4a", 0.1225, 0.1754, 0.8366], ["C", "4a", 0.1304, 0.3863, 0.9398], ["C", "4a", 0.1552, 0.0414, 0.7875], ["C", "4a", 0.1714, 0.4571, 0.9972], ["C", "4a", 0.1962, 0.1157, 0.8438], ["C", "4a", 0.2042, 0.32, 0.9507], ["C", "4a", 0.2603, 0.1388, 0.7507], ["C", "4a", 0.3171, 0.3175, 0.5526], ["C", "4a", 0.3245, 0.101, 0.6581], ["C", "4a", 0.3495, 0.4392, 0.5027], ["C", "4a", 0.3642, 0.0044, 0.7063], ["C", "4a", 0.3912, 0.349, 0.5518], ["C", "4a", 0.3986, 0.1227, 0.6548], ["C", "4a", 0.4248, 0.4688, 0.5015], ["C", "4a", 0.4394, 0.0295, 0.7031], ["C", "4a", 0.4656, 0.3755, 0.5497], ["C", "4a", 0.4731, 0.1512, 0.6537], ["H", "4a", 0.0204, 0.3915, 0.7814], ["H", "4a", 0.0658, -0.0029, 0.0123], ["H", "4a", 0.0788, 0.3858, 0.1915], ["H", "4a", 0.0907, 0.1163, 0.7923], ["H", "4a", 0.1048, 0.4947, 0.9753], ["H", "4a", 0.1492, 0.1193, 0.2052], ["H", "4a", 0.178, 0.3821, 0.5793], ["H", "4a", 0.2284, 0.2341, 0.274], ["H", "4a", 0.236, 0.3678, 0.9986], ["H", "4a", 0.2914, 0.239, 0.2295], ["H", "4a", 0.2854, 0.3794, 0.5103], ["H", "4a", 0.3436, 0.3954, 0.9223], ["H", "4a", 0.3698, 0.1633, 0.2852], ["H", "4a", 0.4192, 0.3604, 0.9238], ["H", "4a", 0.445, 0.1413, 0.2808], ["H", "4a", 0.4942, 0.3317, 0.9226], ["O", "4a", 0.2608, 0.4069, 0.7508], ["N", "4a", 0.2295, 0.0177, 0.2934], ["N", "4a", 0.2907, 0.0234, 0.2077]], "relaxed_in": "r²SCAN+rVV10", "starting_structure": "a measured one from the Crystallography Open Database"}, "values": {"sites": {"C1": {"Vzz_1e21_V_per_m2": 2.95, "asymmetry": 0.28}, "C2": {"Vzz_1e21_V_per_m2": 2.79, "asymmetry": 0.33}, "C3": {"Vzz_1e21_V_per_m2": 2.77, "asymmetry": 0.27}, "C4": {"Vzz_1e21_V_per_m2": 2.84, "asymmetry": 0.23}, "C5": {"Vzz_1e21_V_per_m2": 2.97, "asymmetry": 0.1}, "C6": {"Vzz_1e21_V_per_m2": 2.69, "asymmetry": 0.18}, "C7": {"Vzz_1e21_V_per_m2": 2.55, "asymmetry": 0.2}, "C8": {"Vzz_1e21_V_per_m2": 3.07, "asymmetry": 0.08}, "C9": {"Vzz_1e21_V_per_m2": -2.97, "asymmetry": 0.04}, "C10": {"Vzz_1e21_V_per_m2": 2.64, "asymmetry": 0.21}, "C11": {"Vzz_1e21_V_per_m2": 2.41, "asymmetry": 0.34}, "C12": {"Vzz_1e21_V_per_m2": 2.6, "asymmetry": 0.42}, "C13": {"Vzz_1e21_V_per_m2": -2.93, "asymmetry": 0.06}, "C14": {"Vzz_1e21_V_per_m2": 2.89, "asymmetry": 0.28}, "C15": {"Vzz_1e21_V_per_m2": 2.17, "asymmetry": 0.17}, "C16": {"Vzz_1e21_V_per_m2": 2.7, "asymmetry": 0.19}, "C17": {"Vzz_1e21_V_per_m2": 2.81, "asymmetry": 0.18}, "C18": {"Vzz_1e21_V_per_m2": 2.73, "asymmetry": 0.17}, "C19": {"Vzz_1e21_V_per_m2": 2.54, "asymmetry": 0.16}, "C20": {"Vzz_1e21_V_per_m2": 2.79, "asymmetry": 0.16}, "C21": {"Vzz_1e21_V_per_m2": 2.84, "asymmetry": 0.16}, "H1": {"Vzz_1e21_V_per_m2": 2.82, "asymmetry": 0.07, "isotope": "2H", "quadrupole_coupling_size_MHz": 0.195, "highest_NQR_line_MHz": 0.15}, "H2": {"Vzz_1e21_V_per_m2": 2.88, "asymmetry": 0.06, "isotope": "2H", "quadrupole_coupling_size_MHz": 0.199, "highest_NQR_line_MHz": 0.152}, "H3": {"Vzz_1e21_V_per_m2": 2.86, "asymmetry": 0.06, "isotope": "2H", "quadrupole_coupling_size_MHz": 0.198, "highest_NQR_line_MHz": 0.151}, "H4": {"Vzz_1e21_V_per_m2": 2.85, "asymmetry": 0.06, "isotope": "2H", "quadrupole_coupling_size_MHz": 0.197, "highest_NQR_line_MHz": 0.151}, "H5": {"Vzz_1e21_V_per_m2": 2.89, "asymmetry": 0.06, "isotope": "2H", "quadrupole_coupling_size_MHz": 0.2, "highest_NQR_line_MHz": 0.153}, "H6": {"Vzz_1e21_V_per_m2": 2.84, "asymmetry": 0.08, "isotope": "2H", "quadrupole_coupling_size_MHz": 0.196, "highest_NQR_line_MHz": 0.151}, "H7": {"Vzz_1e21_V_per_m2": 2.86, "asymmetry": 0.06, "isotope": "2H", "quadrupole_coupling_size_MHz": 0.198, "highest_NQR_line_MHz": 0.151}, "H8": {"Vzz_1e21_V_per_m2": 3.23, "asymmetry": 0.22, "isotope": "2H", "quadrupole_coupling_size_MHz": 0.224, "highest_NQR_line_MHz": 0.18}, "H9": {"Vzz_1e21_V_per_m2": 2.93, "asymmetry": 0.06, "isotope": "2H", "quadrupole_coupling_size_MHz": 0.203, "highest_NQR_line_MHz": 0.155}, "H10": {"Vzz_1e21_V_per_m2": 3.18, "asymmetry": 0.22, "isotope": "2H", "quadrupole_coupling_size_MHz": 0.22, "highest_NQR_line_MHz": 0.177}, "H11": {"Vzz_1e21_V_per_m2": 2.94, "asymmetry": 0.06, "isotope": "2H", "quadrupole_coupling_size_MHz": 0.203, "highest_NQR_line_MHz": 0.156}, "H12": {"Vzz_1e21_V_per_m2": 2.83, "asymmetry": 0.06, "isotope": "2H", "quadrupole_coupling_size_MHz": 0.195, "highest_NQR_line_MHz": 0.15}, "H13": {"Vzz_1e21_V_per_m2": 2.86, "asymmetry": 0.08, "isotope": "2H", "quadrupole_coupling_size_MHz": 0.198, "highest_NQR_line_MHz": 0.152}, "H14": {"Vzz_1e21_V_per_m2": 2.82, "asymmetry": 0.07, "isotope": "2H", "quadrupole_coupling_size_MHz": 0.195, "highest_NQR_line_MHz": 0.15}, "H15": {"Vzz_1e21_V_per_m2": 2.83, "asymmetry": 0.08, "isotope": "2H", "quadrupole_coupling_size_MHz": 0.195, "highest_NQR_line_MHz": 0.15}, "H16": {"Vzz_1e21_V_per_m2": 2.87, "asymmetry": 0.07, "isotope": "2H", "quadrupole_coupling_size_MHz": 0.198, "highest_NQR_line_MHz": 0.152}, "O": {"Vzz_1e21_V_per_m2": -12.7, "asymmetry": 0.8, "isotope": "17O", "quadrupole_coupling_size_MHz": 7.87, "highest_NQR_line_MHz": 2.15}, "N1": {"Vzz_1e21_V_per_m2": -9.13, "asymmetry": 0.26, "Vzz_axis": "at 87° to the line to its nearest atom, an H", "isotope": "14N", "quadrupole_coupling_size_MHz": 4.51, "highest_NQR_line_MHz": 3.68}, "N2": {"Vzz_1e21_V_per_m2": -8.83, "asymmetry": 0.29, "Vzz_axis": "at 86° to the line to its nearest atom, an H", "isotope": "14N", "quadrupole_coupling_size_MHz": 4.36, "highest_NQR_line_MHz": 3.59}}}, "ground_state": {"method": "r²SCAN+rVV10", "program": "dft", "energy_above_hull_meV_per_atom": 152, "magnetic_order": "none"}, "notes_on_the_results": {"notes": ["By Löwdin's projections, N1's p orbital along the axis of Vzz holds 1.65 electrons, and the two across it 1.23 each on average; N2's p orbital along the axis of Vzz holds 1.64 electrons, and the two across it 1.23 each on average. These counts move charge from anions to cations, so they compare only between sites with like neighbours, and to about 0.03 electron. In our tests such counts followed large changes of a gradient, but not always those of about 10%.", "Where the asymmetry is near 1, Vzz's sign and axis say little.", "The remaining notes are on the crystal's structure and ground state.", "Its volume ends 6% smaller than in the measured structure from which it began. The calculation leaves out thermal and zero-point expansion.", "In our tests on crystals of molecules, so narrow a gap in r²SCAN+rVV10 was typically 25 to 40% narrower than HSE06's, which may itself be too narrow."]}, "run_times": {"this_property": ["r²SCAN+rVV10 single point with electric field gradients (80 atoms, 60 k-points): 59 s on 16 vCPUs (Intel Xeon).", "r²SCAN+rVV10 single point (80 atoms, 60 k-points): 62 s on 16 vCPUs (AMD EPYC).", "Together these used 32 vCPU-minutes."]}}